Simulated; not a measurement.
{"formula": "HoPdGe", "space_group": "Pmmn", "property": "orbital make-up of the electronic states", "method": {"name": "r²SCAN, with Löwdin's projections of the states", "program": "our DFT code", "known_error": "In our tests on 61 crystals, our DFT code and VASP agreed within 0.05 eV on a centre and 1 point on a share nine times in ten, but another choice of orbitals often changes a share by 10 to 60% of itself, and typically moves a centre by 0.1 eV, or by 0.3 for an early metal's d and 0.7 for a metal's p."}, "notes": ["Our DFT code projects the states on free atoms' orbitals, made orthogonal by Löwdin's method, and our own script averages over energy, so counts and shares are approximate.", "A shell's centre is the mean energy of the middle 80% of its filled states, over all its element's atoms, and its marks are the means around their 10% and 90% points. Its count includes its share of the bonds, so a formally empty shell has one too.", "Energies are from the Fermi level, and states are counted down to −12 eV, or −17 for Ho 5d, Ge 4s and Ge 4p. A shell may have gaps between its marks, so its centre is a mean and needn't be a level. Weight in a distant band can pull a mark far out, and the centre too.", "Densities of states are of both spins, and are converged to about 5%, except beside narrow peaks and in dips. Those at the Fermi level are averaged over about 0.1 eV, so beside a steep edge they take in its tail.", "The rest of the states lies in shells that aren't named, such as most elements' outer s, or in no orbital, as between the atoms. Most metals' empty p shells aren't projected on, so their neighbours' counts and shares take in part of that weight.", "The d shell of Ho is wide enough to take in part of the neighbours' states, so its weight in the filled states and at the Fermi level can be too high.", "The remaining notes are on the crystal's structure and ground state.", "Ho is calculated as trivalent, with its 4f electrons held in the core, so their moment and levels are left out. Its PAW file is pslibrary's, regenerated with an added f projector that was set by agreement with VASP."], "structure": {"origin_choice": 2, "cell": {"a": 4.376, "b": 13.874, "c": 7.54}, "sites": [["Ho", "2a", 0.25, 0.25, 0.2032], ["Ho", "2b", 0.25, 0.75, 0.2109], ["Ho", "4e", 0.25, 0.0014, 0.2846], ["Pd", "4e", 0.25, 0.1409, 0.5754], ["Pd", "4e", 0.25, 0.5953, 0.9181], ["Ge", "4e", 0.25, 0.1071, 0.9077], ["Ge", "4e", 0.25, 0.6528, 0.5909]], "relaxed_in": "r²SCAN", "starting_structure": "a calculated one from the Materials Project"}, "values": {"filled_shells": {"Ho 5d": {"electrons_per_atom": 2.1, "centre_eV": -2.82, "lower_mark_eV": -7.4, "upper_mark_eV": -0.5}, "Pd 4d": {"electrons_per_atom": 9.2, "centre_eV": -3.63, "lower_mark_eV": -4.8, "upper_mark_eV": -2.1}, "Ge 4s": {"electrons_per_atom": 1.3, "centre_eV": -9.01, "lower_mark_eV": -10.4, "upper_mark_eV": -4.2}, "Ge 4p": {"electrons_per_atom": 3.1, "centre_eV": -3.02, "lower_mark_eV": -5.2, "upper_mark_eV": -0.7}}, "states_at_the_fermi_level_per_eV_per_atom": 0.3, "mean_states_per_eV_per_atom_in_ranges_from_the_fermi_level": {"−1.5 to 0 eV": 0.49, "−0.3 to 0 eV": 0.35, "0 to 0.3 eV": 0.26, "0 to 1.5 eV": 0.45}, "shares_at_the_fermi_level_percent": {"Ho 5d": 39, "Ge 4p": 33, "Pd 4d": 19, "Ge 4s": 2, "the rest": 7}, "states_at_the_fermi_level_per_eV_per_atom_of_its_element": {"Ho 5d": 0.36, "Pd 4d": 0.17, "Ge 4s": 0.014, "Ge 4p": 0.3}}, "ground_state": {"method": "r²SCAN", "program": "our DFT code", "energy_above_hull_meV_per_atom": 0, "magnetic_order_without_4f_moments": "none"}, "notes_on_the_results": {"notes": ["Within 1.5 eV of the Fermi level the density of states, per eV and atom and averaged over about 0.1 eV, is highest (0.85) at the lower end of that range. Within 1.5 eV of the Fermi level it is lowest (0.25) at +0.20 eV."]}, "run_times": {"this_property": ["Our DFT code, r²SCAN single point with density of states (24 atoms, 120 k-points, 675-point k-mesh for the density of states): 1.8 min on 16 vCPUs (AMD EPYC)."]}}